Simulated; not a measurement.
{"formula": "ScFePt6", "space_group": "P4/mmm", "property": "magnetocrystalline anisotropy and orbital moments", "method": {"name": "r²SCAN with spin–orbit coupling, in the projected form, by second variation, summed by tetrahedra", "program": "dft", "known_error": "On 20 ferromagnetic metals in our tests, given their measured structures and orders, it had the measured easy direction for 16 and the anisotropy constant within a factor of two for 10, but another order can reverse its sign. r²SCAN has no unique form for spins that can tilt. On 60 random magnets with small cells, in the DFT code but with smearing, older PAW data and coarser k-meshes, the spin–orbit part in its multicollinear form, which we trust less, differed from the projected form's by a median of 21%, and had the other sign for 6. In the projected form, second variation came within 10% of self-consistent runs for 56 of the 58 of those that had both."}, "notes": ["With so heavy an element, second variation can be a third off a self-consistent result.", "The anisotropy is for 0 K, and includes the dipolar energy. We haven't tested the orbital moments against measurements.", "An element's sites are numbered as they come in the structure.", "The remaining notes are on the crystal's structure and ground state.", "r²SCAN puts the magnetic metals Cr, Fe and Co too low in energy beside many of their compounds, so one that has been made can seem unstable, most of all where that element is among its competing phases.", "r²SCAN can give a metal moments that are too large, or that the real one lacks, and can choose the wrong order."], "values": {"anisotropy_constant_MJ_per_m3": -2.74, "anisotropy_energy_meV_per_magnetic_atom": -2.1, "easy_plane_at_right_angles_to": "c", "direction_is_clear_of_the_k_point_error": true, "field_that_turns_it_out_of_the_plane_T": 14, "spin_magnetisation_T": 0.49, "orbital_moments_μB": {"spins along c": {"Fe": 0.07, "Pt1": 0.026, "Pt2": 0.073, "Pt3": 0.055}, "spins along a": {"Fe": 0.057, "Pt1": 0.035, "Pt2": 0.054, "Pt3": 0.06}}}, "structure": {"cell": {"a": 3.938, "c": 7.858}, "sites": [["Sc", "1a", 0, 0, 0], ["Fe", "1b", 0, 0, 0.5], ["Pt", "1c", 0.5, 0.5, 0], ["Pt", "1d", 0.5, 0.5, 0.5], ["Pt", "4i", 0, 0.5, 0.2577]], "relaxed_in": "r²SCAN", "starting_structure": "a calculated one from the Alexandria database"}, "ground_state": {"method": "r²SCAN", "program": "dft", "energy_above_hull_meV_per_atom": 5, "magnetic_order": "ferromagnetic"}, "notes_on_the_results": {"notes": ["Spin–orbit coupling is added to the collinear state by second variation. In r²SCAN the spin moments within atomic spheres are Fe 3.64, Pt1 0.17, Pt2 0.33, Pt3 0.27 μB. The magnetic atoms are taken to be those of Fe.", "The spins lie in the plane at right angles to c. Along c they cost 2.08 meV per magnetic atom more, so K = −2.74 MJ/m³, to within about 0.22 from the k-points and how they are summed.", "In meV per magnetic atom, the energy along a less that along c is made of −1.70 from spin–orbit coupling in second variation with smearing, −0.33 from removing the smearing and −0.05 from the dipolar fields between the atoms (without a sample's shape). Half the change in each element's spin–orbit energy is Sc −0.01, Fe +0.21, Pt −1.91. That splits what two elements cause together equally between them, and would add up to the first part if second order were exact.", "Orbital moments are means over a site's atoms, projected on orthogonalised (Löwdin) atomic orbitals, in second variation, and positive where parallel to the atom's spin.", "As a magnet it has no easy axis, and so no magnetic hardness.", "The dipolar part is summed over the spin density of the run without spin–orbit coupling. It leaves out each atom's field on itself, taking an atom to be all the points that lie nearest to it.", "In its projected form, r²SCAN sees the spin density only along the direction that is being tested, so a tilt of the spins away from that direction has no exchange field.", "The finest k-mesh has 11,664 points. The directions' energies are summed on it by tetrahedra, which have no smearing but converge more slowly with the k-mesh. The density, the spin and orbital moments and the elements' shares have a Gaussian smearing of 0.1 eV. The PAW data and the cutoff, of 627 eV, are the defaults of the DFT code."]}, "run_times": {"this_property": ["r²SCAN single point (8 atoms, 432 k-points, spin-polarised): 37 s on 4 vCPUs (Intel Xeon).", "NumPy and SciPy, dipolar sum over the spin density: 6 s on 4 vCPUs (Intel Xeon).", "r²SCAN single point with force-theorem magnetic anisotropy, continued from the converged state, 2 runs (8 atoms, 432 k-points, spin-polarised): 5.2 min (3,456-point k-mesh for the non-self-consistent bands) and 11 min (11,664-point k-mesh for the non-self-consistent bands) on 4 vCPUs (Intel Xeon).", "Together these used 69 vCPU-minutes."]}}